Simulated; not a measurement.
{"formula": "GaAs", "crystal": "GaAs", "space_group": "F-43m", "property": "how much a point defect lowers the lattice thermal conductivity", "of": {"defect": "Ta on Ga's site", "site": "4a (0, 0, 0)", "charge": 1, "unpaired_electrons": 1, "guest's_distance_from_that_site_in_r²SCAN_Å": 0.0, "masses_amu": {"Ta": 180.9, "Ga": 69.7}, "1e20_per_cm3_as_percent_of_the_atoms": 0.23}, "series": ["Defects on Ga's site in GaAs, at a charge of +1, as scatterers of heat", "Ta on Ga's site in GaAs, at each charge, as a scatterer of heat", "Ta on Ga's site in different crystals, at a charge of +1, as a scatterer of heat"], "method": {"programs": "VASP 6.6.1 for the forces, phono3py 4.13 for three-phonon scattering and the Boltzmann equation, FourPhonon 1.3 for four-phonon scattering, and our own scripts for the sum over the three lowest branches, isotope scattering (by Tamura's formula), relaxations, force constants and T-matrix", "steps": ["The defect's spin and starting structure were taken from a separate search of ours in VASP, among several structures. By that search's energies in r²SCAN, set against HSE06's band edges, this is its stable charge for Fermi levels from 0.18 to 0.54 eV above the valence-band top, in a gap of 1.36 eV.", "It was relaxed in r²SCAN in supercells of 64 and 216 sites, and from r²SCAN's structure in HSE06 and in PBEsol in 64, each at that method's own lattice constants, in a uniform background charge, with its spin held. Since one k-point can distort a defect in the small supercell, r²SCAN relaxed it there with 4 symmetric ones, and the force that one alone then leaves was taken out of the other two methods' relaxations. Its distances and stretching constants are given for the large supercell in r²SCAN, and for the small one in the other two. ", "In each of those, force constants were calculated for the guest and its first neighbours, and for any far-moved or spin-bearing atoms and their neighbours, by moves of ±0.02 Å, with symmetry used for equivalent atoms. In r²SCAN's small supercell that was done for the nearest 17 atoms, out to about the second neighbours, and every method takes the outer ones' part from there. HSE06 and PBEsol take the change from the small supercell to the large one from r²SCAN. Further out, to about 11 Å, the change in the force constants comes from the defect's strain and the pure crystal's third-order constants.", "Each phonon's rate of scattering is the T-matrix's, which holds to all orders for one defect in an endless crystal (after Mingo and others, 2010). It's averaged over the defect's orientations, multiplied by the concentration, and added to the phonon's other rates. A rate that is given for a frequency is a weighted mean over the phonons within about 12% of it, each scaled to it as the fourth power (or within about 20% and as the square, for the pure crystal's). So near a sharp resonance it can be far from the rate at that very frequency. Mass and bonds interfere, so their separate parts don't add up to the whole. A resonance here is a frequency at which one scattering channel's phase shift rises through an odd multiple of π/2, where that channel scatters as strongly as it can. It may be sharp or very broad, and is counted only if the shift goes on by at least 0.1π before it falls back. The shifts are found with the crystal's spectrum smoothed over about 0.2% of its highest frequency, so a resonance that needs a sharper feature of that spectrum, such as a flat band's edge, isn't counted. In 200 tests on coarser grids of frequencies and wavevectors, 96% gave the same result within 3%. In the others the lowest resonance moved by up to 60%, or was found on only one grid.", "The pure crystal was relaxed in each method, at 0 K and with no thermal expansion. HSE06's was relaxed in r²SCAN with the hybrid's change in the forces and stress added, as found in a supercell of 64 atoms.", "Its harmonic force constants come from moving each atom by ±0.02 Å, in r²SCAN in a supercell of 216 atoms. HSE06's and PBEsol's are those, plus the method's own difference from r²SCAN in 64 atoms. Each supercell has one k-point, away from Γ, and a cutoff of 420 eV. The host's Ga has its d shell in the PAW core. The dipoles' long-range part has VASP's Born charges in PBEsol, and the electronic permittivity in r²SCAN from our DFT code. It's multiplied by 1.01 in HSE06 and 0.88 in PBEsol, as fitted to their distant force constants.", "Its third- and fourth-order constants were fitted to the forces in small, randomly shaken supercells, in r²SCAN and in PBEsol. HSE06 has no fit of its own. It takes r²SCAN's, with the third order multiplied by 1.03, the ratio of the two methods' cubic forces in one shaken supercell.", "The conductivity is the lattice's alone, with three-phonon, four-phonon and natural isotope scattering, and is a mean over directions unless one is named. Relaxation times were summed over a mesh of 29,791 wavevectors, except in the three lowest branches, which our own script summed over 6,000 distinct ones that crowd towards Γ. There the three- and four-phonon rates are interpolated, with the three-phonon ones near Γ calculated on meshes two and four times as fine. For longer waves than were calculated, both are taken to fall as the square of the frequency. What the full solution of the Boltzmann equation adds to the relaxation times' result was taken from a mesh of 9,261 wavevectors, and the tunnelling between branches was added."], "known_error": "This method missed our pass mark against measurements at 300 K. For 11 impurities that give few free carriers, r²SCAN's added thermal resistivity is typically off by a factor of 1.6, either way, where the mark was 1.5. The worst three are off by 2.5 to 3, and the conductivity itself typically by 22%. Of 21 pairs of their samples that differ clearly, 15 are in the right order. A twelfth impurity gave no result. It's much worse for dopants that give free carriers. For five in Si, 3C-SiC and GaN, the measured added resistivity is typically four times r²SCAN's, and can be far more, probably because the carriers' own scattering is left out. So these values aren't those of a crystal with that many free carriers. The change in the force constants is cut off beyond the nearest atoms, in every method alike. Against r²SCAN's own forces for a frozen sound wave, on ten dopants, that put the bonds' part of the scattering off by about 10% in the middle of the acoustic band, and by a typical factor of 1.5 (2.7 at worst) at the lowest frequencies tested, either way. Against published calculations of 12 defects, r²SCAN's added resistivity is within 40% for nine. For three shallow dopants it's about two to four times smaller than theirs, which we haven't explained."}, "results": {"r²SCAN": {"mean_conductivity_at_300_K_without_free_carriers_W_per_m_K": {"pure": 43.2, "1e17 per cm³": 43.0, "1e18 per cm³": 41.9, "1e19 per cm³": 35.4, "1e20 per cm³": 20.4, "1e21 per cm³": 7.93}, "defects_per_cm3_that_lower_it_by": {"a tenth": 4.3e+18, "half": 8.5e+19}, "with_1e20_defects_per_cm3": {"fall_at_300_K_percent": 53, "added_thermal_resistivity_at_300_K_m_K_per_kW": 26, "conductivity_at_300_K_with_part_of_the_scattering_W_per_m_K": {"the change of mass alone": 27.8, "the change of the bonds alone": 23.3}, "other_conductivities_W_per_m_K": {"at 200 K": {"pure": 70.5, "with_defects": 27.5}, "at 400 K": {"pure": 30.7, "with_defects": 16.4}, "at 600 K": {"pure": 19.0, "with_defects": 11.8}, "with boundaries that limit free paths to 20 nm, at 300 K": {"pure": 7.19, "with_defects": 5.08}, "with boundaries that limit free paths to 100 nm, at 300 K": {"pure": 16.6, "with_defects": 9.11}, "with boundaries that limit free paths to 1000 nm, at 300 K": {"pure": 31.2, "with_defects": 13.9}}, "below_which_half_of_the_heat_is_carried_by_relaxation_times_at_300_K": {"frequency_THz": {"pure": 1.8}, "free_path_nm": {"pure": 190}}, "mean_scattering_rates_of_phonons_at_300_K_per_ns": {"0.5 THz": {"by_the_defects": 0.19, "by_their_mass_alone": 0.031, "by_their_bonds_alone": 0.16, "in_the_pure_crystal": 2.2}, "1 THz": {"by_the_defects": 5.6, "by_their_mass_alone": 0.8, "by_their_bonds_alone": 4.9, "in_the_pure_crystal": 4.8}, "1.5 THz": {"by_the_defects": 80, "by_their_mass_alone": 15, "by_their_bonds_alone": 58, "in_the_pure_crystal": 9.0}, "2 THz": {"by_the_defects": 110, "by_their_mass_alone": 60, "by_their_bonds_alone": 59, "in_the_pure_crystal": 30}, "3 THz": {"by_the_defects": 53, "by_their_mass_alone": 22, "by_their_bonds_alone": 46, "in_the_pure_crystal": 49}, "4 THz": {"by_the_defects": 24, "by_their_mass_alone": 7.7, "by_their_bonds_alone": 11, "in_the_pure_crystal": 85}}}, "lowest_resonance": {"frequency_THz": 1.8}, "the_guest's_neighbours": [{"to": "4 As", "distance_Å": 2.5, "stretching_constant_eV_per_Å2": 9.5}], "Ga's_neighbours_in_the_pure_crystal": [{"to": "4 As", "distance_Å": 2.46, "stretching_constant_eV_per_Å2": 5.9}], "principal_stiffnesses_against_moving_that_atom_alone_eV_per_Å2": {"Ta": [15.0, 16.5, 16.5], "Ga in the pure crystal": [9.6, 9.6, 9.6]}}, "PBEsol": {"no_result": "Relaxed in PBEsol, in the small supercell, its highest filled level lies only 0.01 eV below the lowest empty one of that spin. Its vibrations would then mix those levels, which force constants don't describe."}}, "agreement": "Fewer than two methods gave a result, so there's nothing to compare.", "structure": {"host": {"cell_in_Å": {"r²SCAN": {"a": 5.672}, "HSE06": {"a": 5.667}, "PBEsol": {"a": 5.683}}, "sites_in_r²SCAN": [["Ga", "4a", 0.0, 0.0, 0.0], ["As", "4c", 0.25, 0.25, 0.25]], "starting_structure": "a measured one from the Crystallography Open Database"}, "the_guest's_place_in_r²SCAN_as_fractions_of_the_cell": [0.0, 0.0, 0.0], "nearby_atoms_in_r²SCAN_in_Å_from_the_guest_with_x_along_a_and_y_in_the_plane_of_a_and_b": [["Ta", 0.0, 0.0, 0.0], ["As", 1.46, 1.46, 1.42], ["As", -1.46, -1.46, 1.42], ["As", -1.46, 1.46, -1.42], ["As", 1.46, -1.46, -1.42], ["Ga", -2.87, -0.03, -2.86], ["Ga", 0.03, 2.87, -2.86], ["Ga", 2.87, -0.03, 2.86], ["Ga", 0.03, -2.87, 2.86], ["Ga", -0.03, -2.87, -2.86], ["Ga", 2.87, 0.03, -2.86], ["Ga", -2.87, 0.03, 2.86], ["Ga", -0.03, 2.87, 2.86], ["Ga", 2.88, 2.88, -0.02], ["Ga", -2.88, -2.88, -0.02], ["Ga", 2.88, -2.88, 0.02], ["Ga", -2.88, 2.88, 0.02]]}, "notes": {"on all the methods": ["These values are for this defect alone, spread at random, with no clusters or precipitates. The higher concentrations may be far more than the crystal can dissolve.", "A charged defect comes with free carriers or with other defects that balance its charge, and their own scattering is left out, as is any heat that carriers conduct. For a shallow dopant, the free carriers can scatter more than the dopant does.", "The charge's pull on the ions is included only within the supercell. In 16 tests in r²SCAN, carrying it on to 11 Å by Coulomb's law typically raised the added resistivity by about 10% (from −4 to +21%), so it's probably a little low here, unless other charges screen that pull. The rates at the lowest frequencies typically rose by half, and at most nearly threefold, while some others fell. In 56 more tests it moved the lowest resonance by over 10% in about a tenth, and at most by a factor of two.", "Scattering by the defect's spin, or by its hopping between equivalent distortions, is left out.", "Spin–orbit coupling is left out.", "In r²SCAN, the added resistivity at 1e20 per cm³ changes by 1.1% without the finest mesh of wavevectors, by relaxation times, and by 7.3% if the second neighbours' own force constants come from the strain alone.", "In the small supercell, one k-point leaves a force of up to 0.13 eV/Å in r²SCAN on the structure that was relaxed with several. So the defect feels its periodic images strongly there, and the other methods' differences from r²SCAN are less sure.", "The pure crystal's own force constants and scattering rates were calculated once beforehand, in 113 core-hours, which the runs below leave out.", "VASP prints its BRMIX warning once in a charged cell's first, rough run, since that starts from neutral atoms' density. That one is harmless."], "on r²SCAN": ["Its highest filled level lies only 0.37 eV below the lowest empty one of that spin. The force constants are sensitive to that gap, and phonons may also scatter by exciting the electrons, which is left out.", "Left free, it lost some of the symmetry of r²SCAN's structure in the small supercell, but gained under 1 meV by that. The single k-point lacks that symmetry too and is the likely cause, so it was relaxed again with the symmetry held, and that is the structure used."]}, "run_times": ["r²SCAN relaxation in VASP, 7 runs (64 to 216 atoms): 246 to 9,174 s each on 32 vCPUs (AMD EPYC, Intel Xeon).", "r²SCAN relaxation in VASP, 3 runs (64 atoms): 815 to 835 s each on 16 vCPUs (AMD EPYC, Intel Xeon).", "r²SCAN force constants in VASP, 4 runs (64 atoms): 3,620 to 6,698 s each on 16 vCPUs (AMD EPYC, Intel Xeon).", "the change in the force constants, and the supercell's stability, 5 runs: 1 to 2 s each on 4 vCPUs (AMD EPYC, Intel Xeon).", "r²SCAN force constants in VASP, 2 runs (216 atoms): 8,745 to 9,606 s each on 32 vCPUs (AMD EPYC).", "the T-matrix, and the Boltzmann equation in phono3py, 2 runs: 430 to 450 s each on 16 vCPUs (AMD EPYC).", "the scattering's phase shifts, for any resonances, 2 runs: 73 to 75 s each on 16 vCPUs (AMD EPYC, Intel Xeon).", "HSE06 relaxation in VASP, 6 runs (64 atoms): 1,314 to 4,337 s each on 16 vCPUs (AMD EPYC, Intel Xeon).", "HSE06 single point, with the orbitals' phases, in VASP, 2 runs (64 atoms): 1,073 to 2,493 s each on 16 vCPUs (AMD EPYC, Intel Xeon).", "HSE06 force constants in VASP, 10 runs (64 atoms): 2,938 to 27,974 s each on 16 vCPUs (AMD EPYC, Intel Xeon).", "PBEsol relaxation in VASP, 2 runs (64 atoms): 428 to 938 s each on 16 vCPUs (AMD EPYC, Intel Xeon)."]}